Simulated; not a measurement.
{"formula": "SrCo2P2", "space_group": "I4/mmm", "property": "magnetic ground state among collinear orders", "method": {"name": "r²SCAN", "program": "dft", "known_error": "On metals of V to Ni other than oxides and halides in our tests, it told rightly whether a magnet has a net moment or is an antiferromagnet in 82 of 96, made strong magnets' net moments 14% too large on average, and gave moments to 13 of 22 that have no magnetic order."}, "notes": ["The moments are spins alone, and a site's is that within a sphere whose radius is about 0.4 of its atom's shortest bond.", "The polarisation is averaged over about 0.1 eV.", "Moments that are too large can reverse the polarisation's sign, as they do in iron.", "In our tests r²SCAN made most magnetic metals' net moments too large, a few by over half. A weak moment can be several times too large, and even a large one may not be real."], "caution": "Some of these results are doubtful; see the notes after them.", "structure": {"cell": {"a": 3.791, "c": 11.459}, "sites": [["Sr", "2a", 0, 0, 0], ["Co", "4d", 0, 0.5, 0.25], ["P", "4e", 0, 0, 0.3462]], "relaxed_in": "r²SCAN", "starting_structure": "a measured one from the Crystallography Open Database"}, "values": {"magnetic_order": "ferromagnetic", "kind_of_order_is_decided_in_this_method": false, "net_moment_μB_per_formula_unit": 1.11, "magnetisation_T": 0.16, "site_moments_μB": {"Co": 0.57}, "spin_polarisation_at_fermi_level_percent": 29, "list_of_orders": [{"order": "parallel spins", "energy_meV_per_magnetic_atom": 0}, {"order": "spins opposed in none of the Co–Co pairs at 2.68 Å and all at 5.73 Å", "energy_meV_per_magnetic_atom": 1.4}, {"order": "spins opposed in half of the Co–Co pairs at 2.68 Å and all at 5.73 Å (0.7 μB on Co)", "energy_meV_per_magnetic_atom": 33}, {"order": "spins opposed in half of the Co–Co pairs at 2.68 Å and half at 5.73 Å (0.7 μB on Co)", "energy_meV_per_magnetic_atom": 33}, {"order": "spins opposed in all of the Co–Co pairs at 2.68 Å and all at 5.73 Å (0.2 μB on Co)", "energy_meV_per_magnetic_atom": 82}]}, "measured": ["Measurements find no magnetic order, at 4.2 K, by magnetisation measurements (Imai et al., arXiv:1402.2039, 2014)."], "ground_state": {"method": "r²SCAN", "program": "dft", "energy_above_hull_meV_per_atom": 0}, "notes_on_the_results": {"notes": ["By their coarse meshes of k-points, the list's energies can be several meV off.", "The magnetic order is undecided, since the lowest states are too close to rank with confidence. One of them has opposed spins and no net moment, and the values are for another.", "This is the lowest state found from 11 collinear starts. The list's distances and energies, per Co, are from rougher runs with fewer k-points, on the structure relaxed from parallel spins. With the full k-points, and relaxed only where that promised a gain, the best other state lies 3.1 meV per Co higher. The list leaves out further states, from +34 up."]}}